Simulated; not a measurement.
{"material": "amorphous Ti₈₂Ba₁₈ oxide", "nominal_atomic_percent": {"Ba": 6.38, "O": 64.54, "Ti": 29.08}, "how_its_cells_were_made": "The learned potential PET-MAD-S 1.6 cooled 6 melts of about 100 atoms (starting temperature 3000 to 3300 K) at 66 to 73 K/ps, with its pressure corrected to DFT's, to 45% of their starting temperature, and then to 300 K in a few ps. VASP, in r²SCAN+rVV10 without spin, then relaxed each glass's atoms and volume at 0 K. Springs kept the hot anions from pairing. So fast a quench leaves more disorder than a real glass has, and the composition may really crystallise or unmix.", "cell": "Number 4 of 6. One cell's values scatter about the glass's.", "atoms_in_the_cell": {"Ba": 6, "O": 64, "Ti": 29}, "structure": {"method": "A learned potential's quench, last relaxed in r²SCAN+rVV10 by our DFT code.", "cubic_cell_side_angstrom": 10.901, "positions_angstrom": {"Ba": [[3.37, 1.67, 10.63], [4.67, 6.73, 4.31], [10.66, 10.34, 1.32], [6.94, 3.63, 9.11], [2.43, 2.35, 3.83], [0.23, 6.39, 4.06]], "O": [[2.62, 7.8, 9.41], [1.78, 6.74, 0.68], [7.65, 9.89, 0.21], [2.74, 9.6, 0.37], [7.76, 1.22, 9.89], [9.97, 5.24, 6.3], [6.2, 6.58, 6.47], [5.18, 1.78, 3.45], [10.23, 1.85, 10.51], [9.33, 10.37, 6.0], [2.84, 7.93, 5.99], [7.3, 8.32, 8.84], [0.72, 1.53, 5.97], [4.06, 6.17, 1.45], [4.2, 3.19, 5.89], [1.76, 4.76, 2.83], [9.0, 10.41, 8.62], [8.55, 8.95, 2.79], [8.56, 1.19, 1.77], [8.11, 5.86, 7.94], [9.8, 7.97, 7.11], [5.9, 2.13, 0.77], [9.16, 6.02, 2.19], [7.54, 7.35, 0.42], [5.15, 4.22, 3.82], [8.38, 7.0, 4.89], [4.6, 8.15, 8.15], [3.78, 3.54, 1.5], [1.06, 9.92, 6.58], [4.96, 2.02, 8.4], [10.54, 8.95, 4.32], [1.45, 4.04, 0.06], [2.74, 8.1, 2.99], [6.4, 4.85, 1.29], [3.09, 10.74, 8.66], [0.26, 0.53, 8.44], [2.3, 2.47, 8.06], [6.27, 10.53, 2.23], [9.76, 3.12, 4.85], [5.35, 10.49, 9.63], [8.24, 1.74, 7.35], [1.08, 6.57, 7.98], [6.04, 7.55, 2.38], [0.31, 8.97, 9.31], [6.55, 10.49, 7.51], [1.27, 1.69, 1.49], [5.72, 1.08, 5.89], [5.74, 6.0, 9.7], [1.55, 4.14, 5.94], [4.84, 8.23, 0.18], [10.46, 7.86, 0.58], [10.21, 3.05, 8.04], [1.78, 10.56, 4.09], [7.59, 1.38, 4.54], [10.27, 0.79, 3.64], [7.45, 3.32, 3.0], [9.93, 3.39, 2.2], [3.32, 0.29, 6.29], [3.63, 5.47, 7.59], [7.1, 9.77, 4.88], [4.49, 9.81, 4.37], [10.23, 6.22, 9.67], [8.72, 4.66, 0.06], [7.05, 4.03, 5.88]], "Ti": [[5.86, 0.05, 4.03], [7.25, 10.07, 9.25], [10.08, 6.32, 7.77], [5.86, 2.91, 4.97], [8.69, 8.79, 4.66], [2.51, 4.97, 1.29], [2.99, 3.83, 7.02], [10.48, 9.59, 7.79], [0.81, 7.37, 10.02], [3.87, 9.27, 9.79], [8.39, 4.45, 1.8], [9.18, 6.6, 0.37], [6.12, 7.11, 8.26], [8.96, 2.14, 3.5], [5.73, 6.53, 0.63], [1.79, 0.76, 7.47], [5.5, 3.4, 2.15], [2.87, 7.13, 7.67], [3.12, 7.95, 1.32], [2.88, 9.71, 5.24], [7.8, 5.68, 6.14], [7.2, 0.81, 0.77], [9.53, 1.44, 8.86], [4.85, 0.48, 7.69], [0.21, 2.89, 0.8], [7.67, 0.49, 6.27], [0.09, 10.68, 4.94], [10.76, 3.29, 6.33], [7.1, 8.85, 1.75]]}}, "density": {"method": "The volume that VASP's r²SCAN+rVV10 gave after the learned potential's quench.", "known_error": "It was 4% from the measured density (root mean square) in 45 oxide glasses and dense films.", "g_per_cm3": 4.15}, "thermal_conductivity": {"method": "Calculated by the harmonic theory of Allen and Feldman, in r²SCAN+rVV10 without spin, by our plane-wave PAW DFT code. That relaxed the cell's atoms again at its volume, to 0.003 eV/Å, and found its force constants by perturbation theory, at 500 eV and Γ. They were interpolated to 4×4×4 wavevectors, with the long-ranged forces of the Born charges. A mode's diffusivity sums its couplings to the others by the heat flux, and we gave that sum's delta function a Gaussian's standard deviation of 1.2 meV, which is four spacings of the lower half of the modes. The modes have Bose–Einstein statistics, and the structure is frozen at every temperature. Anharmonicity, the long free paths of sound waves, any electrons' heat and a film's interfaces are left out.", "known_error": "It usually reads low, and it failed its check on films. For about 55 bulk oxide glasses at room temperature, it gave a median 0.8 of the measured value, and 0.65 to 1.1 for eight in ten. About a quarter of those were measured as diffusivities, which we multiplied by our own heat capacities. For 19 oxide and nitride films the median was 0.8 too, but that range was 0.5 to 1.6, and it predicted the changes between one laboratory's films no better than assuming none. In–Zn and In–Ga–Zn oxides read 0.45 to 0.75, and no oxide of Hf or Zr could be checked. Other temperatures are nearly unchecked, and the cold values can be much lower still, as Si₃N₄'s was at 100 K.", "at_300_k_w_per_m_k": 0.929, "along_x_y_and_z_at_300_k_w_per_m_k": [0.99, 0.932, 0.865], "by_temperature_w_per_m_k": {"100 K": 0.441, "150 K": 0.628, "200 K": 0.763, "250 K": 0.859, "300 K": 0.929, "400 K": 1.02, "500 K": 1.07, "600 K": 1.1}}, "dielectric_response": {"method": "Perturbation theory in r²SCAN+rVV10 by our DFT code, on a shifted 2×2×2 mesh, with the ions' part from the harmonic modes at Γ. One soft mode can dominate that part in a cell.", "known_error": "These weren't themselves checked against measurements. In 356 oxide cells both constants were a median 2% above those of a method in VASP, whose static constant erred by about 25% against measured oxides. That one was 1.6 to 1.8 times too high for five of nine films with much La or Zr, and only 0.4 to 0.6 of the four highest measured constants, those of Nb₂O₅, SrTa₂O₆, LaLuO₃ and a bismuth borate.", "electronic_dielectric_constant": 4.75, "static_dielectric_constant": 27.4, "mean_born_charges_e": {"Ba": 2.91, "O": -2.54, "Ti": 5.01}}, "run_times": ["r²SCAN+rVV10 relaxation, perturbation theory with a field and Allen–Feldman sums in our DFT code (99 atoms): 530 s on 16 vCPUs (AMD EPYC)."]}